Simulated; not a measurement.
{"formula": "LiInGeO4", "space_group": "Pnma", "property": "relaxed structure and formation energy", "method": {"name": "r²SCAN", "program": "dft", "known_error": "On oxides and halides in our tests, it missed measured formation enthalpies by 0.07 eV per atom and volumes by 1% on average. Its competing phases and elements may have used any of our builds. Put on one zero, their energies agreed within 0.13 meV per atom in nine of ten, but about one magnetic run in fifty ended in another state."}, "notes": ["A learned potential took the relaxation's first steps, and DFT finished it. No distortion of lower symmetry was looked for, except any that an order of spins or orbitals brings, so the crystal may be unstable against one.", "The hull is built from a list of measured and predicted phases of these elements, in the same method. Most of those were relaxed by a learned potential and then loosely by DFT, which in a few left the potential's cell as it was.", "A label such as O1 counts that element's sites, in the structure's order.", "The formation energy is relative to bcc Li, tetragonal In, diamond Ge and O₂ molecules.", "Our list of phases has no other structure of this formula, so none was compared.", "The gap in r²SCAN is typically 20 to 30% too narrow, by our tests."], "structure": {"cell": {"a": 10.738, "b": 6.088, "c": 4.999}, "sites": [["Li", "4a", 0, 0, 0], ["In", "4c", 0.2282, 0.25, 0.4912], ["Ge", "4c", 0.4135, 0.25, 0.9395], ["O", "4c", 0.0599, 0.25, 0.712], ["O", "4c", 0.4064, 0.25, 0.2847], ["O", "8d", 0.166, 0.5317, 0.2721]], "relaxed_in": "r²SCAN", "before_relaxation": {"source": "a calculated one from the Materials Project", "space_group": "Pnma", "cell": {"a": 10.89, "b": 6.174, "c": 5.069}, "sites": [["Li", "4a", 0, 0, 0], ["In", "4c", 0.2278, 0.25, 0.4927], ["Ge", "4c", 0.413, 0.25, 0.9417], ["O", "4c", 0.0589, 0.25, 0.7105], ["O", "4c", 0.406, 0.25, 0.286], ["O", "8d", 0.1661, 0.5322, 0.2729]]}}, "values": {"formation_energy_eV_per_atom": -1.978, "energy_above_hull_meV_per_atom": 0, "cohesive_energy_eV_per_atom": 4.72, "band_gap_eV": 3.17, "gap_is_direct": true, "least_direct_gap_eV": 3.17, "density_g_per_cm3": 5.25, "volume_Å3_per_atom": 11.67, "magnetic_order": "none", "dimensions_of_bonding": 3, "is_polar": false, "nearest_neighbours_Å": {"Ge–O": 1.73, "In–O": 2.12, "Li–O": 2.12}, "neighbours": {"Li": "6 O (2 at 2.12, 2 at 2.19 and 2 at 2.25 Å) [LiO₆ octahedron, angles 77 to 103°]", "In": "6 O at 2.12 to 2.24 Å [InO₆ octahedron, angles 73 to 106°]", "Ge": "4 O (1 at 1.73, 1 at 1.75 and 2 at 1.79 Å) [GeO₄ tetrahedron, angles 96 to 118°]", "O1": "1 Ge at 1.75 Å, 1 In at 2.12 Å and 2 Li at 2.19 Å", "O2": "1 Ge at 1.73 Å, 2 Li at 2.12 Å and 1 In at 2.17 Å", "O3": "1 Ge at 1.79 Å, 2 In at 2.14 and 2.24 Å and 1 Li at 2.25 Å"}, "shortest_distances_of_other_pairs_Å": {"Li–Ge": 2.83, "In–Ge": 3.0, "Li–Li": 3.04, "Li–In": 3.29, "Ge–Ge": 3.62, "In–In": 3.97}, "lowest_mixture_of_other_formulas": [{"formula": "Li2GeO3", "space_group": "C2/c", "share_of_atoms": 0.429, "formation_energy_eV_per_atom": -2.133, "structure_is_by_analogy": true}, {"formula": "In2Ge2O7", "space_group": "Fd-3m", "share_of_atoms": 0.393, "formation_energy_eV_per_atom": -1.841, "structure_is_from": "the Materials Project"}, {"formula": "In2O3", "space_group": "Ia-3", "share_of_atoms": 0.179, "formation_energy_eV_per_atom": -1.851, "structure_is_from": "the Materials Project"}], "energy_above_that_mixture_meV_per_atom": -10}, "notes_on_the_results": {"notes": ["Through its 6 O, Li shares edges with 2 Li, 2 In and 2 Ge, and corners with 4 In and 2 Ge. Through its 6 O, In shares edges with 2 Li and 1 Ge, and corners with 4 Li, 4 In (In–O–In 130°) and 4 Ge. Through its 4 O, Ge shares edges with 2 Li and 1 In, and corners with 2 Li and 4 In.", "The Li₂GeO₃ in the mixture lies 5 meV per atom below a measured form, which is in space group Cmc2_1 (COD 8103600).", "The In₂Ge₂O₇ in the mixture lies 4 meV per atom below a measured form, which is in space group C2/m (COD 8100988).", "The relaxed crystal is itself among the listed phases, one from the Materials Project, and the Materials Project or the COD lists a sample in its space group.", "No moments survive from a start with parallel spins.", "The band gap is direct, at Γ."]}, "run_times": {"relaxation_and_ground_state": ["r²SCAN single point, 2 runs (28 atoms): 32 s (120 k-points) and 45 s (36 k-points, spin-polarised) on 4 vCPUs.", "r²SCAN relaxation (28 atoms, 36 k-points, 4 steps): 20 s on 4 vCPUs (Intel Xeon Platinum 8375C).", "r²SCAN single point with band energies (28 atoms, 36 k-points, bands at 67 k-points): 46 s on 4 vCPUs (Intel Xeon Platinum 8488C).", "r²SCAN single point with band energies (28 atoms, 36 k-points, bands at 4 k-points): 3 s on one H100 GPU.", "Together these used 9.5 vCPU-minutes and 3 s of an H100."]}}